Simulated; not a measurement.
{"formula": "K2LaPu3O12", "space_group": "C2/m", "property": "magnetic ground state among collinear orders", "method": {"name": "r²SCAN+U (U = 1 eV on Pu)", "program": "dft", "known_error": "Our tests don't give its error for the magnetic order of a compound of Np or Pu, and it can choose the wrong order, or give one to a crystal that really has none."}, "notes": ["The moments are spins alone, and a site's is that within a sphere whose radius is about 0.4 of its atom's shortest bond.", "A label such as Pu2 counts that element's sites, in the structure's order.", "The values with spin–orbit coupling rest on a further run, with no atom moved and the spins started along c. All the others leave it out. A small change in an actinide's spin doesn't show that the coupling matters little.", "The moments on plutonium are the spins alone, without the orbital moment, which opposes the spin and is usually as large or larger. The real moments on plutonium, and their order, may be quite different, or they may vanish.", "With spin–orbit coupling a gap in r²SCAN+U is usually too narrow, so it needn't be nearer the real one than the gap without.", "With a U, an order of the f orbitals can distort a crystal far more than it really does."], "caution": "Some of these results are doubtful; see the notes after them.", "structure": {"cell": {"a": 11.62, "b": 8.043, "c": 7.156, "beta": 116.18}, "sites": [["K", "4i", 0.4032, 0, 0.6316], ["La", "2a", 0, 0, 0], ["Pu", "2c", 0, 0, 0.5], ["Pu", "4e", 0.25, 0.25, 0], ["O", "4i", 0.1509, 0, 0.4832], ["O", "4i", 0.2412, 0, 0.1105], ["O", "8j", 0.0597, 0.1753, 0.7429], ["O", "8j", 0.147, 0.2978, 0.1229]], "relaxed_in": "r²SCAN+U (U = 1 eV on Pu)", "starting_structure": "a calculated one from the Alexandria database"}, "values": {"magnetic_order": "ferrimagnetic", "kind_of_order_is_decided_in_this_method": false, "net_moment_μB_per_formula_unit": 3.0, "magnetisation_T": 0.12, "site_moments_μB": {"Pu2": 1.74, "Pu1": -1.05, "O3": 0.05, "O2": -0.05, "O4": -0.1, "O1": 0.05}, "with_spin_orbit": {"sizes_of_spin_moments_μB": {"Pu": {"from": 0.96, "to": 1.61}}, "net_spin_moment_μB_per_formula_unit": 2.82}, "without_it_on_the_same_k_points": {"sizes_of_spin_moments_μB": {"Pu": {"from": 1.05, "to": 1.74}}, "net_spin_moment_μB_per_formula_unit": 3.0}, "list_of_orders": [{"order": "the ground state's order (spins opposed in all of the Pu1–Pu2 pairs at 4.01 Å, none of the Pu2–Pu2 pairs at 4.02 Å and none at 5.81 Å)", "energy_meV_per_magnetic_atom": -2.1}, {"order": "spins opposed in all of the Pu1–Pu2 pairs at 4.01 Å, none of the Pu2–Pu2 pairs at 4.02 Å and all at 5.81 Å", "energy_meV_per_magnetic_atom": -1.1}, {"order": "spins opposed in half of the Pu1–Pu2 pairs at 4.01 Å, none of the Pu2–Pu2 pairs at 4.02 Å and all at 5.81 Å", "energy_meV_per_magnetic_atom": -1.0}, {"order": "parallel spins", "energy_meV_per_magnetic_atom": 0}]}, "ground_state": {"method": "r²SCAN+U", "program": "dft", "energy_above_hull_meV_per_atom": 103}, "notes_on_the_results": {"notes": ["By their coarse meshes of k-points, the list's energies can be several meV off.", "The crystal's relaxation began in space group R-3m with 18 atoms in the primitive cell, and didn't keep that symmetry.", "The magnetic order is undecided, since the lowest states are too close to rank with confidence. One of them has opposed spins and no net moment, and the values are for another. Spins are opposed in all of the Pu1–Pu2 pairs at 4.01 Å and in none of the Pu2–Pu2 pairs at 4.02 Å.", "This is the lowest state found from 11 collinear starts. The list's distances and energies, per Pu, are from rougher runs with fewer k-points, on the structure relaxed from parallel spins. With the two compared states relaxed and with the full k-points, this state lies 1.2 meV per Pu below parallel spins. The gap depends on the order: in r²SCAN+U and on the same k-points, another state, with opposed spins and no net moment, has a gap that is 0.12 eV wider. The list leaves out further states, from −0.3 up.", "The electrons with a U may settle in several states, and this is the lowest that a search found in this cell. The orbitals with a U have less symmetry than the starting structure, and the atoms were free to follow. A run that starts from free atoms' orbitals, with high parallel spins, ends instead in a metal. That lies 6 meV per atom above the lowest state that a search of the orbitals finds, with both on a starting guess that a learned potential had relaxed and DFT hadn't."]}}